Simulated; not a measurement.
{"formula": "BaSbF", "space_group": "P2_1/m", "property": "relaxed structure and formation energy", "method": {"name": "r²SCAN+rVV10", "program": "our DFT code"}, "notes": ["A learned potential took the relaxation's first steps, and DFT finished it. No distortion of lower symmetry was looked for, except any that an order of spins or orbitals brings, so the crystal may be unstable against one.", "The values with spin–orbit coupling rest on a further run, with no atom moved. All the others leave it out.", "The hull is built from a list of measured and predicted phases of these elements, in the same method. Most of those were relaxed by a learned potential and then loosely by DFT, which in a few left the potential's cell as it was.", "The states at the Fermi level are averaged over about 0.1 eV.", "The formation energy is relative to bcc Ba, rhombohedral Sb and F₂ molecules.", "Our list of phases has no other structure of this formula, so none was compared."], "caution": "Some of these results are doubtful; see the notes after them.", "structure": {"cell": {"a": 4.578, "b": 4.458, "c": 8.464, "beta": 92.25}, "sites": [["Ba", "2e", 0.2381, 0.25, 0.3301], ["Sb", "2e", 0.7118, 0.25, 0.0064], ["F", "2e", 0.7507, 0.25, 0.4998]], "relaxed_in": "r²SCAN+rVV10", "before_relaxation": {"source": "a calculated one from the Alexandria database", "space_group": "P2_1/m", "cell": {"a": 4.627, "b": 4.531, "c": 8.608, "beta": 92.15}, "sites": [["Ba", "2e", 0.2387, 0.25, 0.3279], ["Sb", "2e", 0.7112, 0.25, 0.0055], ["F", "2e", 0.7504, 0.25, 0.5003]]}}, "values": {"formation_energy_eV_per_atom": -2.493, "energy_above_hull_meV_per_atom": 70, "cohesive_energy_eV_per_atom": 4.46, "band_gap_eV": 0.0, "states_at_fermi_level_per_eV_per_atom": 0.09, "unenhanced_sommerfeld_coefficient_mJ_per_K2_per_mol_of_atoms": 0.21, "density_g_per_cm3": 5.35, "volume_Å3_per_atom": 28.76, "magnetic_order": "none", "formation_energy_with_spin_orbit_eV_per_atom": -2.494, "band_gap_with_spin_orbit_eV": 0.0, "states_at_fermi_level_with_spin_orbit_per_eV_per_atom": 0.09, "dimensions_of_bonding": 3, "is_polar": false, "nearest_neighbours_Å": {"Ba–F": 2.65, "Sb–Sb": 2.95}, "neighbours": {"Ba": "4 F (2 at 2.65 and 2 at 2.70 Å) and 4 Sb (1 at 3.56, 1 at 3.58 and 2 at 3.63 Å)", "Sb": "4 Sb (2 at 2.95 and 2 at 3.46 Å, the nearest two 98° apart) and 4 Ba (1 at 3.56, 1 at 3.58 and 2 at 3.63 Å)", "F": "4 Ba (2 at 2.65 and 2 at 2.70 Å) [FBa₄ tetrahedron, angles 107 to 116°]"}, "lowest_mixture_of_other_formulas": [{"formula": "BaF2", "space_group": "Fm-3m", "share_of_atoms": 0.5, "formation_energy_eV_per_atom": -4.222, "structure_is_from": "the Materials Project"}, {"formula": "BaSb2", "space_group": "P2_1/m", "share_of_atoms": 0.5, "formation_energy_eV_per_atom": -0.903, "structure_is_from": "the Materials Project"}], "energy_above_that_mixture_meV_per_atom": 70}, "repeats": [{"of": "relaxation and ground state", "report": ["VASP relaxed BaSbF again in r²SCAN+rVV10, from our DFT code's structure but with its own starting spins, with VASP's own PAW files and energies of the elements. Our DFT code's values are in brackets.", "It has space group P2_1/m, with a = 4.590 Å (4.578 Å), b = 4.450 Å (4.458 Å), c = 8.477 Å (8.464 Å), β = 92.23° (92.25°), and no atom shifted by more than 0.015 Å within the cell.", "Formation energy: −2.499 eV per atom (−2.493).", "Volume: 28.83 Å³ per atom (28.76).", "Gap: 0.00 eV (0.00)."], "run_times": {"this_calculation": ["The learned potential PET-OMat, finite-difference Hessian to precondition DFT's relaxation, 2 runs (6 atoms): 9 to 11 s each on 4 vCPUs (Intel Xeon)."]}}], "notes_on_the_results": {"notes": ["Through its 4 F, Ba shares edges with 4 Ba, and corners with 4 Ba (Ba–F–Ba 114 to 116°). That count leaves out Sb.", "No moments survive from a start with parallel spins.", "It has no gap, as the valence and conduction bands overlap, by at least 0.37 eV.", "With spin–orbit coupling it has no gap, as the valence and conduction bands overlap by at least 0.27 eV. Without it there is none, as they overlap by at least 0.37 eV. The two overlaps come from different k-points, so a change in them needn't all be the coupling's.", "Its bands, in r²SCAN+rVV10, touch or overlap only slightly, and that functional can close a real gap."], "on_the_method": {"known_error": "On compounds with a large volume per atom in our tests, it missed measured formation enthalpies by 0.06 eV per atom and volumes by 1.7% on average. Its competing phases and elements may have used any of our builds. Put on one zero, their energies agreed within 0.13 meV per atom in nine of ten, but about one magnetic run in fifty ended in another state."}}, "run_times": {"relaxation_and_ground_state": ["The learned potential PET-MAD, first guess at the structure, which DFT may not use (6 atoms): 12 s on 4 vCPUs (AMD EPYC).", "Our DFT code, r²SCAN+rVV10 single point, 2 runs (6 atoms): 6 s (192 k-points, light settings) and 13 s (60 k-points, spin-polarised) on 4 vCPUs.", "Our DFT code, r²SCAN+rVV10 single point, 2 runs (6 atoms): 8 s (192 k-points, spin-polarised, light settings) and 9 s (504 k-points) on 16 vCPUs (AMD EPYC).", "Our DFT code, r²SCAN+rVV10 relaxation, 2 runs (6 atoms): 10 s (120 k-points, 7 steps) and 10 s (216 k-points, 6 steps) on 16 vCPUs (AMD EPYC).", "Our DFT code, r²SCAN+rVV10 single point with band energies, 3 runs (6 atoms, 280 k-points): from 8 s (bands at 53 k-points) to 15 s (bands at 1,164 k-points) on 16 vCPUs (AMD EPYC), summing to 34 s.", "Our DFT code, r²SCAN+rVV10 single point with band energies (6 atoms, 280 k-points, bands at 24 k-points): 15 s on 4 vCPUs (AMD EPYC).", "Our DFT code, r²SCAN+rVV10 single point with density of states (6 atoms, 147 k-points, 1,176-point k-mesh for the density of states): 11 s on 16 vCPUs (AMD EPYC).", "Our DFT code, r²SCAN+rVV10+SOC single point with density of states (6 atoms, 147 k-points, 1,176-point k-mesh for the density of states): 83 s on 16 vCPUs (AMD EPYC).", "Our DFT code, r²SCAN+rVV10+SOC single point with band energies (6 atoms, 147 k-points, bands at 14 k-points): 12 s on 16 vCPUs (AMD EPYC).", "Together these used 50 vCPU-minutes."]}}